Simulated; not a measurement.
{"formula": "ScHfZr4Ge4", "space_group": "P4/m", "property": "relaxed structure and formation energy", "method": {"name": "r²SCAN", "program": "dft", "known_error": "On alloys and other crystals with few anions or none in our tests, it missed measured formation enthalpies by 0.05 eV per atom and volumes by 1.5% on average. Its competing phases and elements may have used any of our builds. Put on one zero, their energies agreed within 0.13 meV per atom in nine of ten, but about one magnetic run in fifty ended in another state."}, "notes": ["A learned potential took the relaxation's first steps, and DFT finished it. No distortion of lower symmetry was looked for, except any that an order of spins or orbitals brings, so the crystal may be unstable against one.", "The values with spin–orbit coupling rest on a further run, with no atom moved and the spins started along c. All the others leave it out.", "The hull is built from a list of measured and predicted phases of these elements, in the same method. Most of those were relaxed by a learned potential and then loosely by DFT, which in a few left the potential's cell as it was.", "In our tests the cohesive energies of 22 transition metals missed by 0.4 eV per atom on average, and a compound carries its elements' errors in proportion.", "The states at the Fermi level are averaged over about 0.1 eV.", "Our list of phases has no other structure of this formula, so none was compared."], "caution": "Some of these results are doubtful; see the notes after them.", "values": {"formation_energy_eV_per_atom": -0.866, "energy_above_hull_meV_per_atom": 18, "cohesive_energy_eV_per_atom": 5.73, "band_gap_eV": 0.0, "states_at_fermi_level_per_eV_per_atom": 0.64, "unenhanced_sommerfeld_coefficient_mJ_per_K2_per_mol_of_atoms": 1.5, "density_g_per_cm3": 7.52, "volume_Å3_per_atom": 19.42, "magnetic_order": "ferromagnetic", "kind_of_order_is_decided_in_this_method": true, "net_moment_μB_per_formula_unit": 0.87, "formation_energy_with_spin_orbit_eV_per_atom": -0.867, "band_gap_with_spin_orbit_eV": 0.0, "states_at_fermi_level_with_spin_orbit_per_eV_per_atom": 0.64, "dimensions_of_bonding": 3, "is_polar": false, "nearest_neighbours_Å": {"Ge–Ge": 2.66, "Zr–Ge": 2.77, "Sc–Ge": 2.8, "Hf–Ge": 2.82}, "neighbours": {"Sc": "4 Ge at 2.80 Å and 8 Zr at 3.30 Å", "Hf": "4 Ge at 2.82 Å, 8 Zr at 3.24 Å and 2 Hf at 3.77 Å", "Zr": "6 Ge (2 at 2.77, 2 at 2.86 and 2 at 2.89 Å), 2 Hf at 3.24 Å, 2 Sc at 3.30 Å and 7 Zr at 3.42 to 3.82 Å", "Ge": "1 Ge at 2.66 Å, 6 Zr (2 at 2.77, 2 at 2.86 and 2 at 2.89 Å), 1 Sc at 2.80 Å and 1 Hf at 2.82 Å"}, "shortest_distances_of_other_pairs_Å": {"Sc–Sc": 3.77}, "lowest_mixture_of_other_formulas": [{"formula": "HfZr5Ge4", "space_group": "P4/m", "share_of_atoms": 0.5, "formation_energy_eV_per_atom": -0.878, "structure_is_from": "our own calculations"}, {"formula": "HfZr2Ge2", "space_group": "P4/mbm", "share_of_atoms": 0.25, "formation_energy_eV_per_atom": -0.862, "structure_is_from": "Alexandria"}, {"formula": "Sc5Ge3", "space_group": "P6_3/mcm", "share_of_atoms": 0.16, "formation_energy_eV_per_atom": -0.919, "structure_is_from": "the Materials Project"}, {"formula": "Zr5Ge4", "space_group": "P4_12_12", "share_of_atoms": 0.09, "formation_energy_eV_per_atom": -0.921, "structure_is_from": "the Materials Project"}], "energy_above_that_mixture_meV_per_atom": 18}, "structure": {"cell": {"a": 7.174, "c": 3.773}, "sites": [["Sc", "1a", 0, 0, 0], ["Hf", "1c", 0.5, 0.5, 0], ["Zr", "4k", 0.1722, 0.3352, 0.5], ["Ge", "4j", 0.1303, 0.6317, 0]], "relaxed_in": "r²SCAN", "before_relaxation": {"source": "a calculated one, made by putting other elements into a structure from the Materials Project or the Crystallography Open Database and relaxing it with the learned potential PET-OMat", "space_group": "P4/m", "cell": {"a": 7.183, "c": 3.787}, "sites": [["Sc", "1a", 0, 0, 0], ["Hf", "1c", 0.5, 0.5, 0], ["Zr", "4k", 0.1733, 0.334, 0.5], ["Ge", "4j", 0.1303, 0.6318, 0]]}}, "notes_on_the_results": {"notes": ["The formation energy is relative to hcp Sc (ferromagnetic in r²SCAN, unlike the real metal; the moments lower that metal by about 40 meV per Sc atom), hcp Hf, ω-Zr (lower in r²SCAN than its usual form) and diamond Ge.", "DFT often gives a metal weak moments that the real one lacks, so this one's may not be real."]}, "run_times": {"relaxation_and_ground_state": ["The learned potential PET-MAD, first guess at the structure, which DFT may not use (10 atoms): 10 s on 4 vCPUs (AMD EPYC).", "r²SCAN single point, 11 runs: from 8 s (10 atoms, 160 k-points, light settings) to 2.5 min (20 atoms, 90 k-points, spin-polarised, light settings) on 4 vCPUs, summing to 7.4 min.", "r²SCAN single point (40 atoms, 48 k-points, spin-polarised, light settings): 2.6 min on 16 vCPUs (Intel Xeon).", "r²SCAN relaxation (10 atoms, 192 k-points, spin-polarised, 5 steps): 44 s on 4 vCPUs (Intel Xeon 6975P-C).", "r²SCAN single point (20 atoms, 80 k-points, spin-polarised, light settings): 1.7 min on 4 vCPUs (Intel Xeon 6975P-C).", "r²SCAN single point with band energies (10 atoms, 450 k-points, bands at 176 k-points, spin-polarised): 85 s on 4 vCPUs (Intel Xeon).", "r²SCAN single point with density of states (10 atoms, 108 k-points, 864-point k-mesh for the density of states, spin-polarised): 37 s on 4 vCPUs (Intel Xeon 6975P-C).", "r²SCAN+SOC single point with density of states (10 atoms, 108 k-points, 864-point k-mesh for the density of states): 2.2 min on 16 vCPUs (AMD EPYC).", "Together these used 2.1 vCPU-hours."]}}